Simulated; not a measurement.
{"formula": "KInMo2O8", "space_group": "Pnma", "property": "electric field gradients and quadrupole couplings", "method": {"name": "r²SCAN", "program": "dft", "known_error": "In our tests on 74 crystals, 83 quadrupole couplings of various elements lay typically 10% from the measured ones, and within 25% four times in five, though small ones can be far off."}, "notes": ["The gradients are for atoms at rest. Vzz is the tensor's principal value of largest size. A coupling is the size of eQVzz/h, for the isotope's tabulated quadrupole moment Q (Stone, IAEA, INDC(NDS)-0833, 2021). A site's number counts its element's sites in the structure's order.", "Spin–orbit coupling is left out, which can move the gradients at and beside In. In our tests it moved some heavy elements' by next to nothing, and Bi's in Bi₂Se₃ by over half.", "The remaining notes are on the crystal's structure and ground state.", "In a wide-gap oxide of Ti, V, Nb, Ta, Mo or W, the gap in r²SCAN is typically 0 to 15% below the measured edge of absorption, by our tests."], "values": {"sites": {"K": {"Vzz_1e21_V_per_m2": -1.0, "asymmetry": 0.59, "isotope": "39K", "quadrupole_coupling_size_MHz": 1.46, "highest_NQR_line_MHz": 0.773}, "In": {"Vzz_1e21_V_per_m2": -2.23, "asymmetry": 0.33, "Vzz_axis": "along c", "isotope": "115In", "quadrupole_coupling_size_MHz": 41.7, "highest_NQR_line_MHz": 6.88}, "Mo1": {"Vzz_1e21_V_per_m2": 5.58, "asymmetry": 0.08, "isotope": "95Mo", "quadrupole_coupling_size_MHz": 2.97, "highest_NQR_line_MHz": 0.889}, "Mo2": {"Vzz_1e21_V_per_m2": 2.9, "asymmetry": 0.33, "isotope": "95Mo", "quadrupole_coupling_size_MHz": 1.54, "highest_NQR_line_MHz": 0.453}, "O1": {"Vzz_1e21_V_per_m2": -0.26, "asymmetry": 0.11, "isotope": "17O", "quadrupole_coupling_size_MHz": 0.158, "highest_NQR_line_MHz": 0.047}, "O2": {"Vzz_1e21_V_per_m2": 4.86, "asymmetry": 0.42, "isotope": "17O", "quadrupole_coupling_size_MHz": 3.01, "highest_NQR_line_MHz": 0.875}, "O3": {"Vzz_1e21_V_per_m2": 1.08, "asymmetry": 0.52, "isotope": "17O", "quadrupole_coupling_size_MHz": 0.668, "highest_NQR_line_MHz": 0.191}, "O4": {"Vzz_1e21_V_per_m2": 4.15, "asymmetry": 0.42, "isotope": "17O", "quadrupole_coupling_size_MHz": 2.57, "highest_NQR_line_MHz": 0.746}, "O5": {"Vzz_1e21_V_per_m2": 4.43, "asymmetry": 0.44, "isotope": "17O", "quadrupole_coupling_size_MHz": 2.74, "highest_NQR_line_MHz": 0.795}, "O6": {"Vzz_1e21_V_per_m2": 4.87, "asymmetry": 0.55, "isotope": "17O", "quadrupole_coupling_size_MHz": 3.01, "highest_NQR_line_MHz": 0.859}}}, "structure": {"cell": {"a": 14.821, "b": 5.878, "c": 8.781}, "sites": [["K", "4c", 0.1262, 0.25, 0.0503], ["In", "4c", 0.3937, 0.25, 0.1961], ["Mo", "4c", 0.2171, 0.25, 0.4977], ["Mo", "4c", 0.4609, 0.25, 0.7844], ["O", "4c", 0.14, 0.25, 0.3528], ["O", "4c", 0.3262, 0.25, 0.4095], ["O", "4c", 0.3516, 0.25, 0.7201], ["O", "4c", 0.4652, 0.25, 0.985], ["O", "8d", 0.0188, 0.0069, 0.7922], ["O", "8d", 0.198, 0.503, 0.6057]], "relaxed_in": "r²SCAN", "starting_structure": "a measured one from the Crystallography Open Database"}, "ground_state": {"method": "r²SCAN", "program": "dft", "energy_above_hull_meV_per_atom": 0, "magnetic_order": "none"}, "notes_on_the_results": {"notes": ["By Löwdin's projections, In's p orbital along the axis of Vzz holds 0.39 electrons, and the two across it 0.39 each on average. These counts move charge from anions to cations, so they compare only between sites with like neighbours, and to about 0.03 electron. In our tests an imbalance of under 0.2 electron followed the gradient poorly."]}, "run_times": {"this_property": ["r²SCAN single point with electric field gradients (48 atoms, 60 k-points): 33 s on 16 vCPUs (AMD EPYC).", "r²SCAN single point (48 atoms, 60 k-points): 45 s on 16 vCPUs (AMD EPYC).", "Together these used 21 vCPU-minutes."]}}